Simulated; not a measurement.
{"formula": "CoCrTe6", "space_group": "R-3", "property": "band gap", "method": {"name": "HSE06, without phonons or spin–orbit coupling", "program": "dft", "known_error": "In our tests HSE06 left no gap in two magnets that are measured to have one of about 1 eV or more."}, "notes": ["The calculation keeps the crystal's symmetry, so it could miss a gap that needs orbitals or charges to order, or atoms to pair.", "The remaining notes are on the crystal's structure and ground state.", "r²SCAN can give a metal moments that are too large, or that the real one lacks, and can choose the wrong order."], "values": {"band_gap_eV": 0.0}, "structure": {"cell": {"a": 6.732, "c": 15.552}, "sites": [["Co", "3a", 0, 0, 0], ["Cr", "3b", 0, 0, 0.5], ["Te", "18f", 0.0045, 0.3673, 0.42]], "relaxed_in": "r²SCAN", "starting_structure": "a calculated one from the Alexandria database"}, "ground_state": {"method": "r²SCAN", "program": "dft", "energy_above_hull_meV_per_atom": 138, "band_gap_eV": 0.0, "band_gap_with_spin_orbit_eV": 0.0, "magnetic_order": "antiferromagnetic"}, "run_times": {"this_property": ["HSE06 single point with band energies, 2 runs (16 atoms, 40 k-points, bands at 10 k-points, spin-polarised): 2.0 to 5.9 min each on 32 vCPUs.", "PBEsol+U single point, 6 runs (16 atoms, 8 k-points, spin-polarised): 17 to 30 s each on 4 vCPUs, summing to 2.4 min.", "PBEsol+U search for the lowest filling of the orbitals (16 atoms, 8 k-points, spin-polarised, light settings): 2.6 min on 4 vCPUs (AMD EPYC).", "Together these used 4.6 vCPU-hours."]}}